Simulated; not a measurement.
{"step": "BC* → B* + C*", "face": "CoSi₂(111)", "about": "Part of a survey of atoms and small clusters of C, B, Si and P, some with N or O, which a precursor or co-reactant might leave in the thermal atomic layer deposition of CoSi2 on itself. The slab was cut from the crystal at rev-vdW-DF2's lattice (a = 5.349 Å), and is 10.7 Å thick, with its lowest 50% of atoms held and Si outermost. In rev-vdW-DF2 it had the lowest surface energy of 18 endings of 9 low-index faces that aren't polar, each in its smallest cell, at chemical potentials midway between those of the film's equilibria with its two neighbouring solids. In rev-vdW-DF2's tests of this slab with Cl, CO and an adatom, a finer k-mesh than the energies' moved an energy of adsorption by up to 0.02 eV (1.6%), a wider cell (where the site was the same) by 0.01 eV (1.2%), and more held layers by 0.09 eV (7.5%), where the percentages are of those energies' mean size.", "method": "Plane-wave PAW DFT in our DFT code. rev-vdW-DF2 made the structures and vibrations, from starts that learned potentials proposed, and r²SCAN+rVV10, optB88-vdW and RPBE are single points on those structures. optB88-vdW is close kin to rev-vdW-DF2, so their agreement shows little, and RPBE has no dispersion, so it binds large fragments too weakly. A star marks what is adsorbed. Each fragment is alone in its cell on a clean face, where a film that grows is crowded and rough. Energies are electronic, with no zero-point energy unless they say so. The slab is Co36Si72, with its lowest 54 atoms held, in a cell of 1.12 nm² by 25 Å, with a dipole correction. Its k-mesh is 2×2 shifted for structures and 3×3 shifted for energies, which are extrapolated from a Gaussian smearing of 0.2 eV. Each energy had a search for lower electronic states. rev-vdW-DF2's also tested for a magnet, and the other methods have spin only where it found one. Wavenumbers are with the slab held still, so by the reduced mass the stretch of a bond to one of its atoms is too low, by up to about half where that atom is much the lighter. Reactants and products are each at their lowest found, and apart, from runs that aren't among those timed here. Atoms count as bonded within 1.22 times the sum of their covalent radii plus 0.1 Å, and hollows of different stacking aren't told apart.", "search": "The learned potential PET-MAD began 18 scans and 40 guesses with the bonds half made, and refined the lowest, which it also tried at 24 other places. Another learned potential climbed from 32 copies of the lowest tops. DFT tried 2 of the lowest paths, and a lower one may exist. Moves between sites and conformers are taken to be faster than the step. One calculator jumped between all these structures, which is the likely cause of any warning on its trajectory's energy.", "known_errors": ["Against 15 barriers of small molecules on Ru, Rh, Ir and NiAl, derived from measurements (three are those of functionals that match molecular beams, one of them RPBE), the mean absolute error was 0.41 eV (46% of the mean size) in rev-vdW-DF2, 0.50 (55%) in r²SCAN+rVV10, 0.35 (39%) in optB88-vdW and 0.16 (18%) in RPBE. On average rev-vdW-DF2 put the 7 from the gas 0.56 eV (77%) too low, the 5 splittings on the surface 0.29 eV (31%) too low and the 3 recombinations 0.28 eV (22%) too high. In rev-vdW-DF2, 29 differences between them of over 0.2 eV (0.87 on average) were 58% off, and 86% had the right sign. So rev-vdW-DF2 missed our pass mark (0.2 eV and 25%, with differences under 50% off and 85% right in sign). RPBE met it. Trends between faces are barely tested. No measured case had a halogen, a precursor or a large ligand, or was on Mo or a silicide.", "No measured case had B, Si, P, a bare cluster or a C–C scission, and the error in an energy of formation grows with each atom.", "A random 162 steps were searched again on PET-MAD alone, about three times as hard and from another seed. In rev-vdW-DF2 its top was over 0.1 eV lower (about 14% of a typical barrier) in 24, and that much higher in 11. Only 10 of the lower ones were converged saddles that lead to the products, and those were at most 0.5 eV lower.", "As a test of the program alone, VASP made r²SCAN+rVV10 single points on the same structures for 1099 steps of smaller fragments without spin. Its barriers differed from our DFT code's by a mean 0.004 eV (0.6% of their mean size), and by at most 0.03."], "outcome": "The top is a saddle that was converged on DFT's forces, with a negative curvature along its mode. DFT relaxations from its two sides gave the structures before and after it. Those could stop at 0.05 eV/Å, so either may be a shelf and no true minimum.", "top_above_the_reactants_eV": {"rev-vdW-DF2": 1.74, "r²SCAN+rVV10": 2.12, "optB88-vdW": 1.65, "RPBE": 1.53, "range": "0.59 eV, 34% of their mean size (0.47 eV without RPBE)"}, "reaction_energy_eV": {"rev-vdW-DF2": 1.18, "r²SCAN+rVV10": 1.35, "optB88-vdW": 1.17, "RPBE": 1.06, "range": "0.29 eV, 24% of their mean size (0.18 eV without RPBE)", "signs": "agree"}, "rates": {"about": "By transition-state theory, at kT/h over the highest in free energy of the top and the two sides, with no tunnelling, diffusion or count of equivalent paths. Where two fragments meet, a constant is per site, and is to be multiplied by both coverages. The adsorbate's atoms vibrate harmonically on a rigid slab, with imaginary modes and those under 50 cm⁻¹ raised to that, which understates the entropy of what is loosely bound.", "°C": [200, 300, 400], "forward": {"rev-vdW-DF2_zero_point_change_to_the_top_eV": -0.05, "rev-vdW-DF2_prefactor_over_the_top_at_300_°C_per_s": "6.5e+12", "log10_rate_constant_per_s": {"rev-vdW-DF2": [-5.2, -2.0, 0.2], "r²SCAN+rVV10": [-9.3, -5.4, -2.7], "optB88-vdW": [-4.3, -1.3, 0.9], "RPBE": [-3.0, -0.2, 1.8], "range": [6.3, 5.2, 4.5], "range_without_RPBE": [5.0, 4.1, 3.6]}}, "backward": {"rev-vdW-DF2_zero_point_change_to_the_top_eV": -0.02, "rev-vdW-DF2_prefactor_over_the_top_at_300_°C_per_s": "4.3e+12", "log10_rate_constant_per_s": {"rev-vdW-DF2": [6.9, 7.9, 8.6], "r²SCAN+rVV10": [4.5, 6.0, 7.0], "optB88-vdW": [7.7, 8.6, 9.2], "RPBE": [7.7, 8.6, 9.2], "range": [3.2, 2.6, 2.2], "range_without_RPBE": [3.2, 2.6, 2.2]}}}, "in_rev-vdW-DF2": {"apart": {"BC*": "B to 2 Co and 3 Si; C to 2 Co and 2 Si", "B*": "B to 3 Co and 4 Si", "C*": "C to 2 Co and 2 Si"}, "along_the_path": {"before": {"eV_against_the_top_on_the_structures_mesh": -1.75, "parting_B1–C2_Å": 1.49, "bonded": "B to 2 Co and 3 Si; C to 2 Co and 2 Si"}, "top": {"eV_against_the_top_on_the_structures_mesh": 0.0, "parting_B1–C2_Å": 2.47, "bonded": "B to 2 Co and 4 Si; C to 1 Co and 2 Si"}, "after": {"eV_against_the_top_on_the_structures_mesh": -0.48, "parting_B1–C2_Å": 2.89, "bonded": "B to 2 Co and 4 Si; C to 1 Co and 3 Si"}}, "at_the_top": {"bonds_to_the_slab_Å": {"B1–Si(s)": [1.99, 2.06, 2.38, 2.39], "B1–Co(s)": [2.0, 2.0], "C2–Si(s)": [1.89, 1.89], "C2–Co(s)": [1.91]}, "bader_charge_e": -2.58, "bader_charges_e": {"B1": -0.89, "C2": -1.69}, "work_function_eV": {"clean": 5.15, "with_it": 5.06}, "d_band_centre_of_the_bonded_atoms_when_clean_eV": -1.26, "largest_move_of_a_slab_atom_Å": 0.44, "wavenumbers_cm-1": "54i 439 484 503 531 655", "structure_Å": "B1 0.00 0.00 0.30; C2 0.01 2.42 0.80; Si(s) 0.00 0.65 -1.65; Co(s) -1.75 -0.52 -0.52; Co(s) 1.75 -0.52 -0.52; Si(s) 1.68 1.70 0.31; Si(s) 0.00 -1.99 0.22; Si(s) -1.67 1.70 0.32; Co(s) 0.00 2.85 -1.07"}}, "notes_on_the_results": {"doubts": ["C* moves an atom of the slab by 1.04 Å, so it doesn't simply lie on the face as that was cut."]}, "run_times": ["a search for a fragment's poses with the learned potential PET-MAD (110 atoms): 156 s on 16 vCPUs (Intel Xeon).", "a search for a step's saddles with the learned potential PET-MAD (110 atoms): 2,004 s on 16 vCPUs (Intel Xeon).", "rev-vdW-DF2 search for a saddle and its ends in our DFT code, with the learned potential PET-MAD choosing the steps (110 atoms): 697 s on 16 vCPUs (AMD EPYC).", "rev-vdW-DF2 relaxation of a slab in our DFT code (108 atoms): 32 s on 16 vCPUs (AMD EPYC).", "rev-vdW-DF2 single point on a slab in our DFT code, with a search for lower electronic states, 3 runs (108 to 110 atoms): 21 to 384 s each on 16 vCPUs (AMD EPYC, Intel Xeon).", "r²SCAN+rVV10 single point on a slab in our DFT code, with a search for lower electronic states, 2 runs (108 to 110 atoms): 135 to 163 s each on 16 vCPUs (AMD EPYC).", "optB88-vdW single point on a slab in our DFT code, with a search for lower electronic states, 2 runs (108 to 110 atoms): 38 to 76 s each on 16 vCPUs (AMD EPYC, Intel Xeon).", "RPBE single point on a slab in our DFT code, with a search for lower electronic states, 2 runs (108 to 110 atoms): 31 to 50 s each on 16 vCPUs (AMD EPYC).", "searches for saddles and their ends with a learned potential, and not DFT (110 atoms): 26 s on one shared H100.", "rev-vdW-DF2 force constants of an adsorbate by finite differences in our DFT code (110 atoms): 335 s on 16 vCPUs (Intel Xeon)."]}